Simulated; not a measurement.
{"step": "Ir(cyclo[CCH2CH2CHCHCH2CH2CH])(Cp)* → Ir(Cp)* + cyclo[CCH2CH2CHCHCH2CH2CH]*", "abbreviations": {"Cp": "cyclopentadienyl, C5H5"}, "face": "Ir(211)", "about": "Part of a network of reactions for the thermal atomic layer deposition of Ir on itself. The slab was cut from the crystal at rev-vdW-DF2's lattice (a = 3.859 Å), and is 8.5 Å thick, with its lowest 50% of atoms held. It has (111) terraces three atoms wide, between (100) steps. In rev-vdW-DF2's tests of this slab with Cl, CO and an adatom, a finer k-mesh than the energies' moved an energy of adsorption by up to 0.008 eV (0.4%), a wider cell (where the site was the same) by 0.009 eV (0.5%), and more held layers by 0.02 eV (1.2%), where the percentages are of those energies' mean size.", "method": "Plane-wave PAW DFT in our DFT code. rev-vdW-DF2 made the structures and vibrations, from starts that learned potentials proposed, and r²SCAN+rVV10, optB88-vdW and RPBE are single points on those structures. optB88-vdW is close kin to rev-vdW-DF2, so their agreement shows little, and RPBE has no dispersion, so it binds large fragments too weakly. A star marks what is adsorbed. Each fragment is alone in its cell on a clean face, where a film that grows is crowded and rough. Energies are electronic, with no zero-point energy unless they say so. The slab is Ir120, with its lowest 60 atoms held, in a cell of 1.82 nm² by 27.5 Å, with a dipole correction. Its k-mesh is 2×2 shifted for structures and 2×2 shifted for energies, which are extrapolated from a Gaussian smearing of 0.2 eV. Each energy had a search for lower electronic states. rev-vdW-DF2's also tested for a magnet, and the other methods have spin only where it found one. Wavenumbers are with the slab held still, so by the reduced mass the stretch of a bond to one of its atoms is too low, by up to about half where that atom is much the lighter. Reactants and products are each at their lowest found, and apart, from runs that aren't among those timed here. Atoms count as bonded within 1.22 times the sum of their covalent radii plus 0.1 Å, and hollows of different stacking aren't told apart.", "search": "The learned potential PET-MAD began 32 scans, and refined the lowest, which it also tried at 24 other places. Another learned potential climbed from 32 copies of the lowest tops. A second search began from a low pose of Ir(cyclo[CCH2CH2CHCHCH2CH2CH])(Cp)* that DFT had relaxed. DFT tried 4 of the lowest paths, and a lower one may exist. Moves between sites and conformers are taken to be faster than the step. One calculator jumped between all these structures, which is the likely cause of any warning on its trajectory's energy.", "known_errors": ["Against 15 barriers of small molecules on Ru, Rh, Ir and NiAl, derived from measurements (three are those of functionals that match molecular beams, one of them RPBE), the mean absolute error was 0.41 eV (46% of the mean size) in rev-vdW-DF2, 0.50 (55%) in r²SCAN+rVV10, 0.35 (39%) in optB88-vdW and 0.16 (18%) in RPBE. On average rev-vdW-DF2 put the 7 from the gas 0.56 eV (77%) too low, the 5 splittings on the surface 0.29 eV (31%) too low and the 3 recombinations 0.28 eV (22%) too high. In rev-vdW-DF2, 29 differences between them of over 0.2 eV (0.87 on average) were 58% off, and 86% had the right sign. So rev-vdW-DF2 missed our pass mark (0.2 eV and 25%, with differences under 50% off and 85% right in sign). RPBE met it. Trends between faces are barely tested. No measured case had a halogen, a precursor or a large ligand, or was on Mo or a silicide.", "In all 26 whole reactions that were checked against tabulated enthalpies (of metal halides, carbonyls and RuO₄), all four methods put the way from the gaseous precursor to the film too far uphill, by a mean 1.6 to 1.9 eV a molecule (47% to 57% of the mean size). Their spread doesn't show this error, and how it's shared among the steps is unknown.", "A random 162 steps were searched again on PET-MAD alone, about three times as hard and from another seed. In rev-vdW-DF2 its top was over 0.1 eV lower (about 14% of a typical barrier) in 24, and that much higher in 11. Only 10 of the lower ones were converged saddles that lead to the products, and those were at most 0.5 eV lower.", "As a test of the program alone, VASP made r²SCAN+rVV10 single points on the same structures for 1099 steps of smaller fragments without spin. Its barriers differed from our DFT code's by a mean 0.004 eV (0.6% of their mean size), and by at most 0.03."], "outcome": "The top is a saddle that was converged on DFT's forces, with a negative curvature along its mode. DFT relaxations from its two sides gave the structures before and after it. Those could stop at 0.05 eV/Å, so either may be a shelf and no true minimum.", "top_above_the_reactants_eV": {"rev-vdW-DF2": 0.34, "r²SCAN+rVV10": 0.37, "optB88-vdW": 0.37, "RPBE": 0.37, "range": "0.03 eV, 8% of their mean size (0.03 eV without RPBE)"}, "reaction_energy_eV": {"rev-vdW-DF2": -0.17, "r²SCAN+rVV10": -0.18, "optB88-vdW": -0.14, "RPBE": -0.53, "range": "0.39 eV, 153% of their mean size (0.04 eV without RPBE)", "signs": "agree"}, "rates": {"about": "By transition-state theory, at kT/h over the highest in free energy of the top and the two sides, with no tunnelling, diffusion or count of equivalent paths. Where two fragments meet, a constant is per site, and is to be multiplied by both coverages. The adsorbate's atoms vibrate harmonically on a rigid slab, with imaginary modes and those under 50 cm⁻¹ raised to that, which understates the entropy of what is loosely bound.", "°C": [200, 300, 400], "forward": {"rev-vdW-DF2_zero_point_change_to_the_top_eV": -0.03, "rev-vdW-DF2_prefactor_over_the_top_at_300_°C_per_s": "6.2e+12", "log10_rate_constant_per_s": {"rev-vdW-DF2": [9.4, 10.0, 10.5], "r²SCAN+rVV10": [9.1, 9.8, 10.3], "optB88-vdW": [9.2, 9.8, 10.3], "RPBE": [9.2, 9.8, 10.3], "range": [0.3, 0.2, 0.2], "range_without_RPBE": [0.3, 0.2, 0.2]}}, "backward": {"rev-vdW-DF2_zero_point_change_to_the_top_eV": -0.02, "rev-vdW-DF2_prefactor_over_the_top_at_300_°C_per_s": "2.1e+12", "log10_rate_constant_per_s": {"rev-vdW-DF2": [7.0, 8.0, 8.6], "r²SCAN+rVV10": [6.6, 7.6, 8.3], "optB88-vdW": [7.0, 8.0, 8.6], "RPBE": [2.9, 4.6, 5.7], "range": [4.1, 3.4, 2.9], "range_without_RPBE": [0.4, 0.4, 0.3]}}}, "in_rev-vdW-DF2": {"apart": {"Ir(cyclo[CCH2CH2CHCHCH2CH2CH])(Cp)*": "Ir to 5 Ir; C to 1 Ir (×8)", "Ir(Cp)*": "Ir to 5 Ir; C to 1 Ir (×3)", "cyclo[CCH2CH2CHCHCH2CH2CH]*": "C to 2 Ir (×2); C to 1 Ir (×2); H to 1 Ir"}, "along_the_path": {"before": {"eV_against_the_top_on_the_structures_mesh": -0.35, "parting_Ir1–C12_Å": 2.09, "bonded": "Ir to 5 Ir; C to 1 Ir (×8)"}, "top": {"eV_against_the_top_on_the_structures_mesh": 0.0, "parting_Ir1–C12_Å": 2.61, "bonded": "Ir to 5 Ir; C to 1 Ir (×7); C to 2 Ir"}, "after": {"eV_against_the_top_on_the_structures_mesh": -0.08, "parting_Ir1–C12_Å": 2.97, "bonded": "Ir to 5 Ir; C to 1 Ir (×7); C to 2 Ir"}}, "at_the_top": {"bonds_to_the_slab_Å": {"Ir1–Ir(s)": [2.55, 2.57, 2.61, 2.69, 2.7], "C2–Ir(s)": [2.2], "C4–Ir(s)": [2.2], "C6–Ir(s)": [2.24], "C10–Ir(s)": [2.25], "C12–Ir(s)": [2.06, 2.45], "C13–Ir(s)": [2.14], "C21–Ir(s)": [2.27], "C23–Ir(s)": [2.1]}, "own_bonds_Å": {"C2–C4": 1.49, "C4–C6": 1.44, "Ir1–C8": 2.1, "C6–C8": 1.49, "C2–C10": 1.44, "C8–C10": 1.48, "C12–C13": 1.49, "C13–C15": 1.52, "C15–C18": 1.55, "C18–C21": 1.53, "C21–C23": 1.45, "C23–C25": 1.51, "C12–C28": 1.53, "C25–C28": 1.54}, "bader_charge_e": -0.27, "bader_charges_e": {"Ir1": 0.15, "C2": -0.08, "C4": -0.08, "C6": -0.09, "C8": -0.12, "C10": -0.09, "C12": -0.24, "C13": -0.1, "C15": 0.04, "C18": 0.04, "C21": -0.14, "C23": -0.09, "C25": 0.03, "C28": 0.05}, "work_function_eV": {"clean": 5.53, "with_it": 4.31}, "d_band_centre_of_the_bonded_atoms_when_clean_eV": -2.11, "largest_move_of_a_slab_atom_Å": 0.18, "wavenumbers_cm-1": "188i 63 105 110 127 133 148 150 153 171 177 196 248 289 291 338 368 380 405 409 500 508 541 581 620 648 670 742 755 757 772 789 794 797 819 820 832 857 887 895 896 916 937 949 960 964 967 995 1022 1024 1040 1088 1112 1140 1157 1184 1191 1202 1220 1240 1241 1262 1283 1291 1302 1318 1326 1333 1358 1364 1395 1414 1419 1443 2608 2806 2885 2890 2916 2931 2948 2962 2969 2981 3007 3010 3089 3098 3106 3115", "structure_Å": "Ir1 0.00 0.00 0.73; C2 -2.97 -1.39 2.04; H3 -3.73 -2.14 2.22; C4 -3.28 0.07 2.04; H5 -4.29 0.43 2.22; C6 -2.09 0.78 2.38; H7 -2.07 1.78 2.81; C8 -0.98 -0.20 2.57; H9 -0.25 -0.04 3.38; C10 -1.58 -1.54 2.38; H11 -1.14 -2.45 2.79; C12 2.19 1.29 1.31; C13 1.40 2.56 1.37; H14 0.30 2.41 1.31; C15 1.68 3.54 2.51; H16 1.28 4.51 2.20; H17 1.08 3.24 3.39; C18 3.15 3.70 2.98; H19 3.28 4.76 3.27; H20 3.28 3.12 3.91; C21 4.32 3.34 2.06; H22 5.07 4.13 1.97; C23 4.90 2.01 2.05; H24 5.99 1.97 1.97; C25 4.29 0.80 2.72; H26 4.75 -0.11 2.24; H27 4.60 0.72 3.78; C28 2.76 0.69 2.60; H29 2.49 -0.37 2.65; H30 2.27 1.18 3.45; Ir(s) 0.40 -1.36 -1.39; Ir(s) -0.20 1.39 -1.42; Ir(s) 2.24 0.43 -0.55; Ir(s) -2.48 0.93 0.18; Ir(s) -1.89 -1.82 0.17; Ir(s) 4.11 2.21 0.11; Ir(s) 1.72 3.18 -0.65"}}, "notes": ["Whatever has over nine atoms other than H is in a wider cell than the rest. Each energy is taken against its own cell's clean slab."], "doubts": ["Some of these results are doubtful; see the notes after them."], "notes_on_the_results": {"doubts": ["Ir(cyclo[CCH2CH2CHCHCH2CH2CH])(Cp)* has a ring that lies on the slab, and holds its Ir by only one carbon, so it's well on the way to splitting."]}, "run_times": ["a search for a fragment's poses with the learned potential PET-MAD (150 atoms): 1,918 s on 16 vCPUs (AMD EPYC).", "a search for a step's saddles with the learned potential PET-MAD, 2 runs (150 atoms): 2,532 to 3,145 s each on 16 vCPUs (AMD EPYC, AMD EPYC 9755).", "rev-vdW-DF2 search for a saddle and its ends in our DFT code, with the learned potential PET-MAD choosing the steps, 3 runs (150 atoms): 2,020 to 6,182 s each on 16 vCPUs (AMD EPYC, AMD EPYC 9755, Intel Xeon).", "rev-vdW-DF2 relaxation of a slab in our DFT code (120 atoms): 117 s on 16 vCPUs (AMD EPYC).", "rev-vdW-DF2 single point on a slab in our DFT code, with a search for lower electronic states, 3 runs (120 to 150 atoms): 104 to 1,135 s each on 16 vCPUs (AMD EPYC, AMD EPYC 9755).", "r²SCAN+rVV10 single point on a slab in our DFT code, with a search for lower electronic states, 2 runs (120 to 150 atoms): 311 to 444 s each on 16 vCPUs (AMD EPYC, Intel Xeon 6975P-C).", "optB88-vdW single point on a slab in our DFT code, with a search for lower electronic states, 2 runs (120 to 150 atoms): 120 to 211 s each on 16 vCPUs (AMD EPYC, AMD EPYC 9755).", "RPBE single point on a slab in our DFT code, with a search for lower electronic states, 2 runs (120 to 150 atoms): 76 to 226 s each on 16 vCPUs (AMD EPYC, AMD EPYC 9755).", "searches for saddles and their ends with a learned potential, and not DFT (150 atoms): 34 s on one shared H100.", "rev-vdW-DF2 force constants of an adsorbate by finite differences in our DFT code, 5 runs (150 atoms): 4,086 to 5,515 s each on 16 vCPUs (AMD EPYC 9755)."]}